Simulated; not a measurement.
{"formula": "Ni6InTe2", "space_group": "I4mm", "property": "magnetic moments under pressure", "method": {"name": "r²SCAN, from cells of slightly less and more volume with the shape and atoms relaxed, at 0 K", "program": "dft", "known_error": "In our tests of r²SCAN on three strongly magnetic metals, the net moment's fall with pressure was within 12% of the measured one in two of them, but three times too small in YFe₂, and in 29 crystals whose d ln m/d ln V was 1 or more, another meta-GGA found no magnetic order in half, and typically differed by a factor of two in the rest."}, "notes": ["The values leave out spin–orbit coupling."], "caution": "The crystal's structure or ground state is in some doubt; see the notes after the results.", "values": {"log_moment_slope_with_log_volume": 7.38, "hydrostatic_bulk_modulus_GPa": 119}, "structure": {"cell": {"a": 3.761, "c": 19.253}, "sites": [["Ni", "2a", 0, 0, 0], ["Ni", "2a", 0, 0, 0.3064], ["Ni", "4b", 0, 0.5, 0.0938], ["Ni", "4b", 0, 0.5, 0.4042], ["In", "2a", 0, 0, 0.4989], ["Te", "2a", 0, 0, 0.1761], ["Te", "2a", 0, 0, 0.8152]], "relaxed_in": "r²SCAN", "starting_structure": "a calculated one, made by putting other elements into a structure from the Materials Project or the Crystallography Open Database and relaxing it with the learned potential PET-OMat"}, "ground_state": {"method": "r²SCAN", "program": "dft", "energy_above_hull_meV_per_atom": 38, "magnetic_order": "antiferromagnetic", "kind_of_order_is_decided_in_this_method": false}, "notes_on_the_results": {"notes": ["With 2% less and more volume (steps of 0.02 in ln V), and the shape and atoms relaxed, in the same magnetic order, the pressure changes by +2.51 and −2.24 GPa, which is a bulk modulus of 119 GPa. Each 1% of volume changes a by 0.34% and c by 0.32%.", "The integral of the spin density's size, which is 0.10 μB per atom, changes by −12.86% when squeezed and by +16.65% when stretched, so d ln m/d ln V is 7.38.", "The remaining notes are on the crystal's structure and ground state.", "The magnetic order is undecided, since the lowest states are too close to rank with confidence. DFT often gives a metal weak moments that the real one lacks, so this one's may not be real."]}, "run_times": {"this_property": ["r²SCAN relaxation in a fixed cell, 7 runs (18 atoms, 507 k-points, spin-polarised): from 53 s (2 steps) to 4.3 min (4 steps) on 16 vCPUs, summing to 12 min."]}}